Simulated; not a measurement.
{"formula": "Mg2FeO4", "space_group": "Fd-3m", "property": "plasma frequency and Fermi velocity", "method": {"name": "r²SCAN+U (U = 2.5 eV on Fe)", "program": "The DFT code and BoltzTraP2 26.3.1", "known_error": "In our tests on 28 metals, its plasma frequencies missed the measured ones by 13% in the median and were mostly too high, most of all in the magnets Fe and FeSn, at 1.7 and 2.6 times the measured."}, "notes": ["BoltzTraP2 interpolated the bands from 816 irreducible k-points. The sums over the Fermi surface are at 300 K, without spin–orbit coupling. The plasma frequency is Drude's, unscreened. All electrons are taken to have one mean free path λ, which isn't calculated. Correlations that make electrons heavier are left out.", "These figures depend on the U, and this method can leave a real Mott insulator metallic.", "These are the figures of the magnetic order that is given, and can change much with that order.", "The remaining notes are on the crystal's structure and ground state.", "r²SCAN+U can choose the wrong magnetic order, or give one to a crystal that really has none."], "caution": "The crystal's structure or ground state is in some doubt; see the notes after the results.", "values": {"plasma_frequency_eV": 1.81, "rms_fermi_velocity_1e5_m_per_s": 1.41, "resistivity_times_mean_free_path_1e-16_ohm_m2": 24.6, "spin_polarisation_of_current_percent": 100}, "structure": {"origin_choice": 2, "cell": {"a": 8.358}, "sites": [["Mg", "16c", 0, 0, 0], ["Fe", "8b", 0.375, 0.375, 0.375], ["O", "32e", 0.247, 0.247, 0.247]], "relaxed_in": "r²SCAN+U (U = 2.5 eV on Fe)", "starting_structure": "a calculated one from the Alexandria database"}, "ground_state": {"method": "r²SCAN+U", "program": "dft", "energy_above_hull_meV_per_atom": 147, "magnetic_order": "ferromagnetic"}, "notes_on_the_results": {"notes": ["The mean plasma frequency is 1.81 eV for the majority spin and 0.00 eV for the minority spin, which add in squares. In these sums the two spins have 0.66 and 0.00 states per eV and atom. With one relaxation time, the current's spin polarisation is 100%, in favour of the majority spin.", "The remaining notes are on the crystal's structure and ground state.", "Another structure of this formula, one from Alexandria in space group Cmmm, lies 83 meV per atom below the crystal.", "The Fe ions lie on a symmetry axis and, by a rough count from the net moment, may have their d level partly filled. Uniform strains that split it led to no clearly lower state, but no run started from a Jahn–Teller distortion that alternates from ion to ion. So r²SCAN+U could have missed a gap that needs such a distortion, or an order of the orbitals or charges.", "The crystal comes out as a metal with its U, which suits insulators: a U favours moments, and an order of charges or orbitals that would open a gap can be missed."]}, "run_times": {"this_property": ["r²SCAN+U single point with band energies, 10 runs (14 atoms, 9×9×9 k-mesh, spin-polarised): from 8 s (bands at 29 k-points) to 47 s (bands at 408 k-points) on 16 vCPUs (Intel Xeon), summing to 4.8 min.", "BoltzTraP2, band interpolation and Boltzmann transport, 5 runs (14 atoms, 8 bands): from 5 s (29 irreducible k-points) to 17 s (816 irreducible k-points) on 4 vCPUs (AMD EPYC), summing to 42 s.", "Together these used 79 vCPU-minutes."]}}